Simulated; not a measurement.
{"formula": "KNaLaNbO5", "space_group": "P4/nmm", "property": "point defect", "of": {"defect": "O vacancy", "site": ["O", "8j", 0.0216, 0.0216, 0.6762]}, "method": {"name": "r²SCAN supercell at one k-point, searched from several starting structures in PBEsol, corrected for its size, and set against HSE06's band edges", "program": "VASP 6.6.1, with our DFT code for the band edges and the permittivity, and pydefect 0.10.1 for the correction", "known_error": "Seven anion vacancies' levels were 0.6 eV from measured ones on average; formation energies were 0.5 eV off for Schottky and Frenkel pairs, nearly all in halides, and a like calculation of neutral oxygen vacancies was 0.8 eV off."}, "notes": ["In such a compound of Nb, HSE06's gap may be too wide as well as too narrow, and the levels' depths err with it. The edges' error also passes into the formation energies of charged states, and of those with a shallow or localised carrier.", "The remaining notes are on the crystal's structure and ground state.", "In a wide-gap oxide of Ti, V, Nb, Ta, Mo or W, the gap in r²SCAN is typically 0 to 15% below the measured edge of absorption, by our tests."], "caution": "Some of these results are doubtful; see the notes after them.", "structure": {"origin_choice": 2, "cell": {"a": 5.796, "c": 8.271}, "sites": [["K", "2a", 0.75, 0.25, 0], ["Na", "2c", 0.25, 0.25, 0.2413], ["La", "2b", 0.75, 0.25, 0.5], ["Nb", "2c", 0.25, 0.25, 0.747], ["O", "2c", 0.25, 0.25, 0.9686], ["O", "8j", 0.0216, 0.0216, 0.6762]], "relaxed_in": "r²SCAN", "starting_structure": "a measured one from the Crystallography Open Database"}, "values": {"host_band_gap_eV": 5.07, "stable_charges": [2, 1, 0], "further_charges_may_be_stable": true, "transition_levels": [{"charges": "+2/+1", "above_valence_band_eV": 3.46, "below_conduction_band_eV": 1.61}, {"charges": "+1/0", "above_valence_band_eV": 3.91, "below_conduction_band_eV": 1.16}], "formation_energy_with_fermi_level_at_valence_band_top_eV": {"+2": -6.18, "+1": -2.73, "0": 1.18}, "formation_energy_with_fermi_level_in_mid_gap_eV": -1.12, "growth_for_these_energies": {"favours_the_defect": "most", "chemical_potentials_from_elements_at_0_K_eV": {"O": -4.87}, "in_equilibrium_with": ["elemental K", "solid La₂O₃ from the Materials Project", "solid NaNbO₂ from the Materials Project"]}, "opposite_growth": {"chemical_potentials_from_elements_at_0_K_eV": {"O": -1.1}, "in_equilibrium_with": ["O₂ gas at 1000 K and 1 bar"], "adds_to_formation_energy_eV": 3.77}, "unpaired_electrons": {"+2": 0, "+1": 1, "0": 0}, "capture_of_a_carrier": {"charge_before": 1, "captures": "hole", "zero_phonon_line_eV": 3.46, "relaxation_energy_eV": 1.52, "mean_phonon_energy_meV": 47, "huang_rhys_factor": 32.5, "classical_barrier_to_nonradiative_capture_eV": 0.61, "emission_peak_if_radiative_eV": 1.93, "emission_width_at_300_K_eV": 0.74}}, "ground_state": {"method": "r²SCAN", "program": "our DFT code", "energy_above_hull_meV_per_atom": 0, "magnetic_order": "none"}, "notes_on_the_results": {"notes": ["Charges from +2 to 0 were calculated, in a supercell of 72 atoms whose images lie 11.6 Å apart. There, at one mean-value k-point, away from Γ, VASP relaxed eight defect structures with PBEsol, and then, with r²SCAN, the best at each charge that the defect held. A relaxation stops, often at its first step in the second functional, once it is predicted to gain under 4 meV more in the first or 8 meV in the second, and that gain is counted. One that runs out of steps may have up to 50 meV left. The size correction (after Kumagai and Oba) uses a static permittivity of 13.7 to 13.9 by axis. Of two sites it is on the one that is lowest at a charge of +2, by 3.92 eV in PBEsol. Its other charges were started only there, and on another site its levels may differ.", "Aligned by the mean electrostatic potential, HSE06's valence-band top lies 0.71 eV below r²SCAN's, and its conduction-band bottom 0.31 eV above r²SCAN's, whose gap is 4.05 eV with the supercell's settings. Unless it is said below, a deep level stays put while those edges move, so its depth changes by that edge's shift.", "At a charge of +2, its nearest Nb (at first 1.96 Å away) moves about 0.3 Å outwards, and its nearest Na (at first 2.33 Å away) moves about 0.15 Å outwards. At a charge of +1, with one unpaired electron and 61% of the atoms' spin on one Nb, its nearest Nb (at first 1.96 Å away) moves about 0.15 Å outwards, and its nearest Na (at first 2.33 Å away) moves about 0.1 Å outwards. At a charge of 0, its nearest Nb (at first 1.96 Å away) moves about 0.05 Å outwards, and its nearest Na (at first 2.33 Å away) moves about 0.05 Å outwards.", "At a charge of +1 the defect can capture a hole from the valence-band top, which frees 3.46 eV. The atoms then move, by 4.2 amu^½ Å in mass-weighted distance, and give 1.52 eV to phonons, so the emission peaks at 1.93 eV. Of that relaxation, 0.42 eV is the correction for the cell's size, mostly for the ions' polarisation beyond it. The motion and its forces are only those within the cell. By the forces that set off that motion, the phonons' mean energy is 47 meV, and so the Huang–Rhys factor is 33. That makes the band 0.63 eV wide at half its height in the cold, and 0.74 eV at 300 K. The two states' parabolas cross 0.61 eV up, which is the classical barrier to capture without light. Any error in HSE06's gap passes into these energies. Stiff modes rule the phonons' mean energy, so the Huang–Rhys factor is a lower bound. The hole is taken from its band's edge, though by this method it first traps itself in this crystal, by 0.96 eV, which would lower the zero-phonon line by as much. In our tests in GaN, this method's emission peaks were 0.15 to 0.9 eV too low.", "Much of the conduction-band bottom lies on La, whose 4f levels r²SCAN misplaces, so the defect's levels are less sure than usual. No run was made at a negative charge, since the search stops where PBEsol shows no level of the defect's own for more electrons, so such a state isn't ruled out.", "O₂ is taken as no richer than at 1000 K and 1 bar, and all else is at 0 K. With the Fermi level less than 3.09 eV above the valence-band top its energy is below zero, so it would form until it had pushed the Fermi level back."]}, "run_times": {"this_property": ["Our DFT code, r²SCAN single point (18 atoms, 36 k-points): 7 s on 4 vCPUs (Intel Xeon 6975P-C).", "Our DFT code, HSE06 single point (18 atoms, 32 k-points): 42 s on 16 vCPUs (AMD EPYC).", "Our DFT code, r²SCAN single point with band energies (18 atoms, 64 k-points, bands at 4 k-points): 12 s on 4 vCPUs (AMD EPYC).", "Our DFT code, r²SCAN DFPT Γ-point phonons, permittivity and Born charges with their ground state (18 atoms, 36 k-points, further k-points of its own for the field's response): 37 s on 16 vCPUs (AMD EPYC).", "pydefect, finite-size charge corrections, 9 runs: 2 to 4 s each on 4 vCPUs, summing to 23 s.", "Its runs, timed or not, include those on the perfect crystal, and any on an element, but not those behind its hull of competing phases."]}}